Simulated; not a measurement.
{"formula": "C28H28N2O4", "space_group": "P-1", "property": "refractive index and optical absorption", "method": {"name": "r²SCAN+rVV10 by independent particles, moved to HSE06's gap, without excitons, local fields, phonons or spin–orbit coupling", "program": "dft", "known_error": "In our tests on three crystals of molecules or rare-gas atoms the refractive index was 6 to 9% too high, partly because their relaxed cells are denser than the measured ones."}, "notes": ["Local fields, which are strong in a molecule or a molecular ion, would lower the index most along its bonds, and can halve the birefringence, though they hardly changed a carbonate's.", "The onsets rest on HSE06's gap, which is too narrow in such crystals, and leave out excitons, which lower a real edge and so take back much of that error, or reverse it. In our two tests, that gap lay 0.3 and 0.4 eV above the measured edge of absorption.", "Coordinates of k are in the reciprocal axes of the conventional cell.", "The remaining notes are on the crystal's structure and ground state.", "In a crystal of molecules, the gap in r²SCAN+rVV10 was typically 35 to 45% narrower than by G₀W₀ in our tests."], "values": {"refractive_index_at_long_wavelengths": 1.87, "electronic_permittivity": 3.48, "refractive_index_at_589_nm": 1.96, "refractive_index_at_589_nm_by_polarisation": {"at 38° from b": 1.54, "at 18° from a": 1.99, "at 30° from c": 2.28}, "birefringence_at_long_wavelengths": 0.596, "birefringence_at_589_nm": 0.744, "abbe_number": 11, "onset_of_direct_absorption_at_1_per_μm_eV": 3.4, "onset_above_band_gap_eV": 0.02, "onset_of_direct_absorption_at_10_per_μm_eV": 3.45, "direct_absorption_at_589_nm_per_μm": 0, "efficiency_of_an_ideal_solar_cell_0.5_μm_thick_by_direct_absorption_percent": 1.6}, "structure": {"cell": {"a": 6.847, "b": 8.317, "c": 10.509, "alpha": 107.76, "beta": 106.96, "gamma": 91.17}, "sites": [["C", "2i", 0.006, 0.3748, 0.2696], ["C", "2i", 0.009, 0.9209, 0.1545], ["C", "2i", 0.0648, 0.5717, 0.8494], ["C", "2i", 0.0714, 0.7485, 0.5633], ["C", "2i", 0.0835, 0.0361, 0.9784], ["C", "2i", 0.1397, 0.2624, 0.5064], ["C", "2i", 0.1407, 0.6988, 0.6858], ["C", "2i", 0.2158, 0.209, 0.6304], ["C", "2i", 0.2175, 0.3889, 0.3434], ["C", "2i", 0.2705, 0.5944, 0.9235], ["C", "2i", 0.2814, 0.3311, 0.4557], ["C", "2i", 0.3509, 0.7228, 0.7646], ["C", "2i", 0.4144, 0.6727, 0.882], ["C", "2i", 0.4408, 0.2024, 0.6918], ["H", "2i", 0.0474, 0.4876, 0.1187], ["H", "2i", 0.1051, 0.0311, 0.2391], ["H", "2i", 0.1025, 0.8158, 0.1369], ["H", "2i", 0.1688, 0.1504, 0.0634], ["H", "2i", 0.1385, 0.8288, 0.4305], ["H", "2i", 0.1932, 0.9445, 0.9609], ["H", "2i", 0.3287, 0.4435, 0.3083], ["H", "2i", 0.3233, 0.5534, 1.0151], ["H", "2i", 0.4448, 0.3387, 0.5076], ["H", "2i", 0.4605, 0.7834, 0.7321], ["H", "2i", 0.4677, 0.1382, 0.7702], ["H", "2i", 0.4249, 0.3037, 0.0548], ["H", "2i", 0.5045, 0.1359, 0.609], ["H", "2i", 0.5223, 0.3312, 0.7413], ["O", "2i", 0.1581, 0.1289, 0.804], ["O", "2i", 0.215, 0.8068, 0.52], ["N", "2i", 0.0791, 0.1706, 0.6827]], "relaxed_in": "r²SCAN+rVV10", "starting_structure": "a measured one from the Crystallography Open Database"}, "ground_state": {"method": "r²SCAN+rVV10", "program": "dft", "energy_above_hull_meV_per_atom": 210, "magnetic_order": "none"}, "notes_on_the_results": {"notes": ["Every transition is moved up by 0.69 eV, which makes the least direct gap 3.40 eV, as in HSE06. That is also its band gap, to within 0.02 eV.", "The transition across r²SCAN+rVV10's least direct gap, at a point near k = (0.01, 0.13, −0.51), is weak: its Kane energy 2|p|²/m is 0.40 eV, as a mean over polarisations. The first transition at that point whose mean Kane energy is 1 eV or more lies 0.51 eV higher. But absorption is strong just above that gap, so the transition across the least direct gap doesn't describe the edge.", "Some polarisation reaches 1 per μm at 3.40 eV, and at 3.50 eV all of them do, a spread of 0.10 eV. The first polarisation lies at 42° from c and the last at 29° from b, 90° apart.", "Up to 10 eV, the mean ε₂, smoothed by 0.1 eV, has peaks of 3.2 at 3.6 eV, 6.0 at 4.4 eV, 2.8 at 5.2 eV and 2.1 at 7.4 eV.", "The remaining notes are on the crystal's structure and ground state.", "Its volume ends 8% smaller than in the measured structure from which it began. The calculation leaves out thermal and zero-point expansion."]}, "run_times": {"this_property": ["HSE06 single point with band energies (62 atoms, 24 k-points, bands at 5 k-points): 26 s on 32 vCPUs (AMD EPYC).", "r²SCAN+rVV10 single point with independent-particle optics (62 atoms, 36 k-points, 226 bands, k·p interpolation between the k-points): 39 s on 16 vCPUs (AMD EPYC).", "r²SCAN+rVV10 single point with independent-particle optics (62 atoms, 36 k-points, 1 k-point for the optics, 84 empty bands): 36 s on 16 vCPUs (AMD EPYC).", "Together these used 34 vCPU-minutes."]}}